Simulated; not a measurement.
{"series": "dissociative adsorption, as the site changes (reaction: SiH₃CH₃(g) → SiH₃* + CH₃*; crystal: Ge; face: (001)-2×1; cover of the other sites: H; site's atoms: Ge and Sn)", "what_changes": "the site", "about": "These values are gathered from the members' own records, and the series may have further members that aren't given here. A pair of members is compared in the methods that have both. The methods disagree on it if two put it in opposite orders, each by more than any stated margin, and it's otherwise too close to tell if one is within that margin. Signs are counted likewise. A percentage is null where the mean size is within the margin. Agreement between methods doesn't show that they're right.", "quantities": [{"quantity": "the adsorption energy, in eV", "methods_and_checks": ["Plane-wave PAW DFT on slabs in the DFT code, with no zero-point terms. A learned potential proposed the structures, r²SCAN+rVV10 converged them, and any other method is a single point on those. This sort of step missed our check against measurements. Against 3 measured activation energies of hydrides' and HCl's sticking on Si(001) and Ge(001), with zero-point terms added and the lowest of our mechanisms for each, r²SCAN+rVV10 was off by 0.33 eV on average (98% of their mean size), and too low in each. On the same structures the error was 0.26 eV (77%) in HSE06-D3(BJ), 0.21 eV (62%) in rev-vdW-DF2, 0.19 eV (57%) in RPBE. An apparent activation energy of sticking is only a rough measure of the saddle's energy from the gas. RPBE has no dispersion term, so can put a state that dispersion binds, as it does a large adsorbed molecule, far too high. The methods' agreement is therefore also counted without it. A value “on a cluster” is a hybrid's on the slab, corrected to the named method on a cluster that is cut from it, and so isn't independent of that hybrid's."], "members": [{"member": "at neighbouring atoms of two dimers in one row (bare Ge and bare Sn)", "r²SCAN+rVV10": -0.53, "HSE06-D3(BJ)": -0.65, "rev-vdW-DF2": -0.45, "RPBE": 0.17, "ωB97M-V on a cluster": -0.6}, {"member": "at the two atoms of one dimer (bare Ge and bare Sn)", "r²SCAN+rVV10": -0.51, "HSE06-D3(BJ)": -0.63, "rev-vdW-DF2": -0.42, "RPBE": 0.24, "ωB97M-V on a cluster": -0.59}], "agreement": {"margin": 0.03, "all methods but RPBE and ωB97M-V on a cluster": {"on_each_member's_sign": {"agree": 2, "disagree": 0}, "on_each_pair's_order": {"agree": 0, "disagree": 0, "too_close_to_tell": 1}}, "all methods": {"on_each_member's_sign": {"agree": 0, "disagree": 2}, "on_each_pair's_order": {"agree": 0, "disagree": 0, "too_close_to_tell": 1}}, "HSE06-D3(BJ) against r²SCAN+rVV10": {"on_each_member's_sign": {"agree": 2, "disagree": 0}, "on_each_pair's_order": {"agree": 0, "disagree": 0, "too_close_to_tell": 1}, "mean_difference": -0.12, "mean_absolute_difference_as_percent_of_the_mean_size": 23.1, "mean_absolute_difference_in_changes_between_members_as_percent_of_their_mean_size": null}, "rev-vdW-DF2 against r²SCAN+rVV10": {"on_each_member's_sign": {"agree": 2, "disagree": 0}, "on_each_pair's_order": {"agree": 0, "disagree": 0, "too_close_to_tell": 1}, "mean_difference": 0.085, "mean_absolute_difference_as_percent_of_the_mean_size": 16.3, "mean_absolute_difference_in_changes_between_members_as_percent_of_their_mean_size": null}, "RPBE against r²SCAN+rVV10": {"on_each_member's_sign": {"agree": 0, "disagree": 2}, "on_each_pair's_order": {"agree": 0, "disagree": 0, "too_close_to_tell": 1}, "mean_difference": 0.725, "mean_absolute_difference_as_percent_of_the_mean_size": 139.4, "mean_absolute_difference_in_changes_between_members_as_percent_of_their_mean_size": null}, "ωB97M-V on a cluster against r²SCAN+rVV10": {"on_each_member's_sign": {"agree": 2, "disagree": 0}, "on_each_pair's_order": {"agree": 0, "disagree": 0, "too_close_to_tell": 1}, "mean_difference": -0.075, "mean_absolute_difference_as_percent_of_the_mean_size": 14.4, "mean_absolute_difference_in_changes_between_members_as_percent_of_their_mean_size": null}}}, {"quantity": "the reaction energy, in eV", "methods_and_checks": ["Plane-wave PAW DFT on slabs in the DFT code, with no zero-point terms. A learned potential proposed the structures, r²SCAN+rVV10 converged them, and any other method is a single point on those. This sort of step missed our check against measurements. Against 3 measured activation energies of hydrides' and HCl's sticking on Si(001) and Ge(001), with zero-point terms added and the lowest of our mechanisms for each, r²SCAN+rVV10 was off by 0.33 eV on average (98% of their mean size), and too low in each. On the same structures the error was 0.26 eV (77%) in HSE06-D3(BJ), 0.21 eV (62%) in rev-vdW-DF2, 0.19 eV (57%) in RPBE. An apparent activation energy of sticking is only a rough measure of the saddle's energy from the gas. RPBE has no dispersion term, so can put a state that dispersion binds, as it does a large adsorbed molecule, far too high. The methods' agreement is therefore also counted without it. A value “on a cluster” is a hybrid's on the slab, corrected to the named method on a cluster that is cut from it, and so isn't independent of that hybrid's."], "members": [{"member": "at neighbouring atoms of two dimers in one row (bare Ge and bare Sn)", "r²SCAN+rVV10": -1.48, "HSE06-D3(BJ)": -1.64, "rev-vdW-DF2": -1.09, "RPBE": -0.68, "ωB97M-V on a cluster": -1.63}, {"member": "at the two atoms of one dimer (bare Ge and bare Sn)", "r²SCAN+rVV10": -1.28, "HSE06-D3(BJ)": -1.41, "rev-vdW-DF2": -0.93, "RPBE": -0.54}], "agreement": {"margin": 0.03, "all methods but RPBE and ωB97M-V on a cluster": {"on_each_member's_sign": {"agree": 2, "disagree": 0}, "on_each_pair's_order": {"agree": 1, "disagree": 0}}, "all methods": {"on_each_member's_sign": {"agree": 2, "disagree": 0}, "on_each_pair's_order": {"agree": 1, "disagree": 0}}, "HSE06-D3(BJ) against r²SCAN+rVV10": {"on_each_member's_sign": {"agree": 2, "disagree": 0}, "on_each_pair's_order": {"agree": 1, "disagree": 0}, "mean_difference": -0.145, "mean_absolute_difference_as_percent_of_the_mean_size": 10.5, "mean_absolute_difference_in_changes_between_members_as_percent_of_their_mean_size": 15.0}, "rev-vdW-DF2 against r²SCAN+rVV10": {"on_each_member's_sign": {"agree": 2, "disagree": 0}, "on_each_pair's_order": {"agree": 1, "disagree": 0}, "mean_difference": 0.37, "mean_absolute_difference_as_percent_of_the_mean_size": 26.8, "mean_absolute_difference_in_changes_between_members_as_percent_of_their_mean_size": 20.0}, "RPBE against r²SCAN+rVV10": {"on_each_member's_sign": {"agree": 2, "disagree": 0}, "on_each_pair's_order": {"agree": 1, "disagree": 0}, "mean_difference": 0.77, "mean_absolute_difference_as_percent_of_the_mean_size": 55.8, "mean_absolute_difference_in_changes_between_members_as_percent_of_their_mean_size": 30.0}}}]}